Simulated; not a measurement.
{"formula": "Ca5Mo2N7", "space_group": "P-1", "property": "spin–orbit splittings at the band edges", "method": {"name": "r²SCAN with spin–orbit coupling", "program": "dft", "known_error": "In our tests on 11 semiconductors with no atom heavier than tellurium, r²SCAN's split-off energies were typically 5% under the measured ones (in Carrier and Wei, arXiv:cond-mat/0403409), while its gaps are usually too narrow, and its spin splittings have had only one test against measurement (Sakano et al., arXiv:1205.3005)."}, "notes": ["The bands, and so the gap, were made self-consistent with spin–orbit coupling, with no atom moved.", "The crystal has an inversion, which with time reversal keeps every level twofold, so no band's spins are split.", "Coordinates of k are in the reciprocal axes of the conventional cell.", "The remaining notes are on the crystal's structure and ground state.", "The gap in r²SCAN is typically 20 to 30% too narrow, by our tests."], "values": {"r²SCAN_gap_without_the_coupling_eV": 1.48, "r²SCAN_gap_with_the_coupling_eV": 1.48, "valence_top_at": "near k = (0.48, 0.04, −0.17)", "conduction_bottom_at": "zone-boundary point k = (0.5, 0, 0.5)", "valence_spin_splitting_meV": 0, "valence_spin_splitting_coefficient_α_eV_Å": 0, "conduction_spin_splitting_meV": 0, "conduction_spin_splitting_coefficient_α_eV_Å": 0}, "structure": {"cell": {"a": 6.145, "b": 8.923, "c": 8.942, "alpha": 63.99, "beta": 84.44, "gamma": 88.69}, "sites": [["Ca", "2i", 0.0974, 0.2081, 0.4298], ["Ca", "2i", 0.2065, 0.4211, 0.6431], ["Ca", "2i", 0.2446, 0.0168, 0.043], ["Ca", "2i", 0.3291, 0.6003, 0.1837], ["Ca", "2i", 0.4027, 0.8483, 0.7467], ["Mo", "2i", 0.0846, 0.3509, 0.0253], ["Mo", "2i", 0.3756, 0.7874, 0.4211], ["N", "2i", 0.0129, 0.5497, 0.8165], ["N", "2i", 0.0916, 0.8197, 0.9591], ["N", "2i", 0.134, 0.6756, 0.4015], ["N", "2i", 0.2619, 0.9516, 0.4759], ["N", "2i", 0.3685, 0.291, 0.0296], ["N", "2i", 0.4569, 0.1226, 0.7834], ["N", "2i", 0.457, 0.3579, 0.4117]], "relaxed_in": "r²SCAN", "starting_structure": "a guess, made by putting other elements into another crystal's structure, and relaxing or resizing it with learned potentials"}, "ground_state": {"method": "r²SCAN", "program": "dft", "energy_above_hull_meV_per_atom": 11, "magnetic_order": "none"}, "notes_on_the_results": {"notes": ["Without the coupling, neither edge is a threefold level that lies clear of the other bands, so no split-off energy is given."]}, "run_times": {"this_property": ["r²SCAN+SOC single point with band energies (28 atoms, 36 k-points, with a search for the band edges over many further k-points): 41 s on 16 vCPUs (AMD EPYC)."]}}